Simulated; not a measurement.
{"formula": "Ba2Ir3", "space_group": "Cmce", "property": "optical response and colour of a metal", "method": {"name": "r²SCAN", "program": "dft", "known_error": "In our tests on 21 metals, its reflectance near 633 nm missed the measured one by 4 percentage points in the median, but by 19 to 28 in copper, TiN and AuAl₂, and in an earlier test by 38 in VN."}, "notes": ["The spectrum is that of independent particles, without local fields or spin–orbit coupling. The free electrons' damping isn't calculated, but taken as 0.1 eV. The transitions between bands are smeared by 0.1 eV, and their lifetimes, which would smooth peaks and dips, are left out.", "The lowest plasmon is taken as the first energy at which ε₁ rises through zero with an ε₂ under 2, or under 5 if that zero is sharp. The strongest peak of energy loss can lie far higher. Over 8 eV ε₁ often grazes zero, so the plasmon can be many eV wide, and another zero could have counted. Its energy hasn't been tested against measurement."], "caution": "The crystal's structure or ground state is in some doubt; see the notes after the results.", "values": {"unscreened_plasma_energy_of_free_electrons_eV": 3.64, "least_unscreened_plasma_energy_over_polarisations_eV": 0.57, "polarisation_of_plasmon_and_onset": "along a", "lowest_plasmon_eV": 10.61, "interband_onset_eV": null, "reflectance_percent": {"450 nm": 53, "550 nm": 52, "633 nm": 54, "650 nm": 54}, "permittivity_at_633_nm": {"ε1": 0.6, "ε2": 16}, "interband_ε2": {"0.5 eV": 43, "0.75 eV": 34, "1 eV": 22, "1.25 eV": 25, "1.5 eV": 23, "2 eV": 15, "3 eV": 13, "5 eV": 7.0}, "colour_CIELAB": {"L*": 78, "a*": 0, "b*": 0, "C*": 0}, "sunlight_absorbed_by_an_opaque_piece_percent": 45, "daylight_through_a_10_nm_film_percent": 24, "width_of_hyperbolic_range_eV": 0.11, "absorption_of_a_small_sphere_in_water_um2_per_um3": {"400 to 700 nm": 13, "700 to 1350 nm": 3.9}, "mean_interband_ε2_from_800_to_2500_nm": 28}, "structure": {"cell": {"a": 5.182, "b": 11.478, "c": 8.369}, "sites": [["Ba", "8f", 0, 0.156, 0.4086], ["Ir", "4a", 0, 0, 0], ["Ir", "8e", 0.25, 0.4227, 0.25]], "relaxed_in": "r²SCAN", "starting_structure": "a calculated one from the Alexandria database"}, "ground_state": {"method": "r²SCAN", "program": "dft", "energy_above_hull_meV_per_atom": 93, "magnetic_order": "none"}, "notes_on_the_results": {"notes": ["A reflectance is a flat surface's at normal incidence, and the colour is that of its mirror reflection in daylight. They and ε are means over polarisations. The film is free-standing, and the sunlight is AM1.5G. The sphere is far smaller than the wavelength, and a value for a range is a mean over photon energy.", "The crystal is so anisotropic that the film is calculated from the whole tensor of ε, and not from its mean. The film's value is the daylight that passes through flat grains which are much wider than the wavelength, averaged over all their orientations, for unpolarised light that falls face on. A single crystal 10 nm thick would pass 20 to 29%, depending on its orientation. A film whose grains are far smaller than its thickness would pass 25%, by Bruggeman's effective medium. We haven't tested either model of the grains against a measured film, and grains of a size between them can give a value outside both.", "The free electrons' plasma energy is 3.64 eV (4.9 along a, 0.6 along b and 3.9 along c). The plasmon is given for light polarised along a, where the crystal conducts best. That polarisation's ε₁ first rises through zero at 1.17 eV, but with an ε₂ of 36 that is too damped to count as a plasmon. The lowest zero that is sharp, or has little loss, is the plasmon at 10.61 eV.", "For light polarised along a, the ε₂ of the transitions between bands is already over 1 at 0.3 eV, the lowest energy that is looked at, so no onset is given. A clear window, in which it stays under 1 just above the plasmon, is looked for only where the plasmon lies under 5 eV.", "At 633 nm, by axis, ε is −14 + 21i along a, 16 + 7.5i along b and −0.58 + 19i along c. Depending on the polarisation, it reflects 69% along a, 39% along b and 54% along c, a contrast of 30 points.", "The absorption of a small sphere of it in water has no strong, clear peak between 0.5 and 5 eV, but rises to 74 μm² per μm³ by 5 eV. The sphere's plasmon needs ε₁ near −3.5 and a small ε₂.", "From 0.3 eV, the lowest energy that is looked at, to 0.41 eV the crystal is hyperbolic: ε₁ is negative for one polarisation and positive for another, and in both larger in size than ε₂. The loss matters least at 0.30 eV, where ε is −179 + 132i along a, 13 + 5.8i along b and −67 + 164i along c. Its upper end is set by the negative ε₁, and just beyond it ε is −82 + 82i along a.", "The remaining notes are on the crystal's structure and ground state.", "Learned potentials relaxed some other structures of this formula and put them higher, and DFT didn't calculate them, so one may still be lower."]}, "run_times": {"this_property": ["r²SCAN single point with independent-particle optics (10 atoms, 240 k-points, 120-point k-mesh for the optics, 194 bands, k·p interpolation between the k-points): 2.9 min on 4 vCPUs (AMD EPYC)."]}}